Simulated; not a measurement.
{"formula": "Nb2P4O15", "space_group": "P2_1", "property": "relaxed structure and formation energy", "method": {"name": "r²SCAN", "program": "dft", "known_error": "On oxides and halides in our tests, it missed measured formation enthalpies by 0.07 eV per atom and volumes by 1% on average. Its competing phases and elements may have used any of our builds. Put on one zero, their energies agreed within 0.13 meV per atom in nine of ten, but about one magnetic run in fifty ended in another state."}, "notes": ["The hull is built from a list of measured and predicted phases of these elements, in the same method. Most of those were relaxed by a learned potential and then loosely by DFT, which in a few left the potential's cell as it was.", "In our tests the cohesive energies of 22 transition metals missed by 0.4 eV per atom on average, and a compound carries its elements' errors in proportion.", "A label such as Nb1 counts that element's sites, in the structure's order.", "The formation energy is relative to bcc Nb, black P (measured enthalpies usually start from red P or else from white P, which lies higher) and O₂ molecules.", "In a wide-gap oxide of Ti, V, Nb, Ta, Mo or W, the gap in r²SCAN is typically 0 to 15% below the measured edge of absorption, by our tests."], "structure": {"cell": {"a": 8.435, "b": 6.649, "c": 10.951, "beta": 105.79}, "sites": [["Nb", "2a", 0.1961, 0, 0.4017], ["Nb", "2a", 0.2158, 0.9766, 0.8975], ["P", "2a", 0.1732, 0.6731, 0.1432], ["P", "2a", 0.1901, 0.2971, 0.6577], ["P", "2a", 0.413, 0.6149, 0.6113], ["P", "2a", 0.4163, 0.3512, 0.1456], ["O", "2a", 0.0153, 0.5566, 0.094], ["O", "2a", 0.0355, 0.4152, 0.5983], ["O", "2a", 0.1606, 0.2149, 0.3159], ["O", "2a", 0.1707, 0.809, 0.7769], ["O", "2a", 0.1735, 0.809, 0.2534], ["O", "2a", 0.1993, 0.2271, 0.7909], ["O", "2a", 0.2193, 0.1273, 0.5739], ["O", "2a", 0.2218, 0.7826, 0.0376], ["O", "2a", 0.2815, 0.7108, 0.5113], ["O", "2a", 0.3089, 0.1986, 0.0661], ["O", "2a", 0.319, 0.5193, 0.1975], ["O", "2a", 0.3451, 0.4425, 0.6823], ["O", "2a", 0.4463, 0.0215, 0.4294], ["O", "2a", 0.464, 0.957, 0.9143], ["O", "2a", 0.4818, 0.7692, 0.7213]], "relaxed_in": "r²SCAN", "before_relaxation": {"source": "a calculated one from the Materials Project", "space_group": "P1", "cell": {"a": 6.79, "b": 8.538, "c": 11.181, "alpha": 74.34, "beta": 89.83, "gamma": 89.94}, "sites": [["Nb", "1a", 0, 0, 0], ["Nb", "1a", 0.0232, 0.996, 0.4927], ["Nb", "1a", 0.4962, 0.5825, 0.7902], ["Nb", "1a", 0.5216, 0.5901, 0.2942], ["P", "1a", 0.1427, 0.3782, 0.5145], ["P", "1a", 0.1954, 0.6106, 0.042], ["P", "1a", 0.3195, 0.978, 0.2398], ["P", "1a", 0.3721, 0.2064, 0.7595], ["P", "1a", 0.6407, 0.207, 0.2742], ["P", "1a", 0.6979, 0.9717, 0.7498], ["P", "1a", 0.8213, 0.6056, 0.5478], ["P", "1a", 0.8721, 0.3765, 0.0279], ["O", "1a", 0.0465, 0.2444, 0.4681], ["O", "1a", 0.0459, 0.4607, 0.0838], ["O", "1a", 0.0785, 0.767, 0.9976], ["O", "1a", 0.1588, 0.0087, 0.3266], ["O", "1a", 0.2352, 0.9574, 0.5813], ["O", "1a", 0.2358, 0.0889, 0.8416], ["O", "1a", 0.2421, 0.9914, 0.1094], ["O", "1a", 0.2543, 0.5037, 0.4215], ["O", "1a", 0.275, 0.2983, 0.631], ["O", "1a", 0.3146, 0.6011, 0.1583], ["O", "1a", 0.3172, 0.6268, 0.6762], ["O", "1a", 0.32, 0.5769, 0.9378], ["O", "1a", 0.4331, 0.8216, 0.2935], ["O", "1a", 0.4655, 0.3341, 0.8147], ["O", "1a", 0.4669, 0.1295, 0.2142], ["O", "1a", 0.5462, 0.342, 0.3203], ["O", "1a", 0.5494, 0.1221, 0.706], ["O", "1a", 0.5788, 0.8156, 0.7889], ["O", "1a", 0.6713, 0.5756, 0.455], ["O", "1a", 0.7231, 0.6306, 0.1953], ["O", "1a", 0.7311, 0.59, 0.6753], ["O", "1a", 0.7404, 0.4941, 0.9426], ["O", "1a", 0.7546, 0.0835, 0.3672], ["O", "1a", 0.7672, 0.286, 0.1542], ["O", "1a", 0.8118, 0.0021, 0.8589], ["O", "1a", 0.8276, 0.9833, 0.6368], ["O", "1a", 0.8299, 0.9569, 0.1199], ["O", "1a", 0.9343, 0.7633, 0.4985], ["O", "1a", 0.9695, 0.2484, 0.9746], ["O", "1a", 0.971, 0.455, 0.5779]]}}, "values": {"formation_energy_eV_per_atom": -2.498, "energy_above_hull_meV_per_atom": 15, "cohesive_energy_eV_per_atom": 5.79, "band_gap_eV": 4.12, "gap_is_direct": true, "least_direct_gap_eV": 4.12, "density_g_per_cm3": 3.09, "volume_Å3_per_atom": 14.07, "magnetic_order": "none", "dimensions_of_bonding": 3, "is_polar": true, "nearest_neighbours_Å": {"P–O": 1.47, "Nb–O": 1.69}, "neighbours": {"Nb1": "6 O (1 at 1.69 and 5 at 2.03 to 2.28 Å) [NbO₆ octahedron, uneven bonds, angles 79 to 102°]", "Nb2": "6 O (1 at 1.69, 4 at 1.99 to 2.06 and 1 at 2.33 Å) [NbO₆ octahedron, uneven bonds, angles 82 to 101°]", "P1, P2, P3 and P4": "4 O at 1.47 to 1.59 Å", "O1, O2, O5, O6, O7, O8, O13 and O14": "1 P at 1.51 to 1.52 Å and 1 Nb at 1.99 to 2.06 Å (P–O–Nb 141 to 174°)", "O3 and O4": "1 Nb at 1.69 Å", "O9 and O10": "1 P at 1.47 to 1.48 Å and 1 Nb at 2.28 to 2.33 Å (P–O–Nb 145 to 158°)", "O11, O12 and O15": "2 P at 1.57 to 1.59 Å (138 to 159° apart)"}, "lowest_mixture_of_other_formulas": [{"formula": "Nb5O2(PO4)7", "space_group": "C2/c", "share_of_atoms": 0.8, "formation_energy_eV_per_atom": -2.613}, {"formula": "P2O5", "space_group": "Pnma", "share_of_atoms": 0.2, "formation_energy_eV_per_atom": -2.118, "structure_is_from": "the Materials Project"}], "energy_above_that_mixture_meV_per_atom": 15}, "measured": ["Measured on Nb2P4O15 (P-1): volume 13.70 Å³/atom (diffraction)."], "notes_on_the_results": {"notes": ["DFT reaches this structure both by itself and after a learned potential has taken the relaxation's first steps. No distortion of lower symmetry was looked for, except any that an order of spins or orbitals brings, so the crystal may be unstable against one.", "The crystal's relaxation began in space group P1 with 42 atoms in the primitive cell, and ended within 0.03 Å of the higher symmetry of space group P2_1.", "Through its 6 O, each Nb shares corners with 5 P. Through their 4 O, P1 and P2 each share corners with 3 Nb and 1 P (P–O–P 138 to 139°). Through their 4 O, P3 and P4 each share corners with 2 Nb and 2 P (P–O–P 138 to 159°).", "Another structure of this formula, one from the Materials Project in space group P-1, lies 1 meV per atom above the crystal, which counts as a tie, and its volume is about 2% larger.", "No moments survive from a start with parallel spins.", "The band gap is direct, at Γ."]}, "run_times": {"relaxation_and_ground_state": ["The learned potential PET-MAD, first guess at the structure, which DFT may not use (42 atoms): 30 s on 4 vCPUs (AMD EPYC).", "r²SCAN single point, 2 runs (42 atoms, 18 k-points, spin-polarised): 18 to 22 s each on 16 vCPUs (AMD EPYC).", "r²SCAN relaxation, 3 runs (42 atoms): from 28 s (18 k-points, 8 steps) to 44 s (72 k-points, 2 steps) on 16 vCPUs (AMD EPYC), summing to 1.7 min.", "r²SCAN single point with band energies, 2 runs (42 atoms, 18 k-points): 13 s (bands at 7 k-points) and 45 s (bands at 78 k-points) on 16 vCPUs (AMD EPYC).", "Together these used 55 vCPU-minutes."]}}